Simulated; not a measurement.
{"formula": "BaH2TeO2F4", "space_group": "Pmn2_1", "property": "relaxed structure and formation energy", "method": {"name": "r²SCAN", "program": "dft", "known_error": "On oxides and halides in our tests, it missed measured formation enthalpies by 0.07 eV per atom and volumes by 1% on average. Its competing phases and elements may have used any of our builds. Put on one zero, their energies agreed within 0.13 meV per atom in nine of ten, but about one magnetic run in fifty ended in another state."}, "notes": ["A learned potential took the relaxation's first steps, and DFT finished it. No distortion of lower symmetry was looked for, except any that an order of spins or orbitals brings, so the crystal may be unstable against one.", "The values with spin–orbit coupling rest on a further run, with no atom moved. All the others leave it out.", "The hull is built from a list of measured and predicted phases of these elements, in the same method. Most of those were relaxed by a learned potential and then loosely by DFT, which in a few left the potential's cell as it was.", "The formation energy leaves out zero-point energy, which matters with so much hydrogen.", "A label such as F1 counts that element's sites, in the structure's order.", "Our list of phases has no other structure of this formula, so none was compared.", "The gap in r²SCAN is typically 20 to 30% too narrow, by our tests.", "With spin–orbit coupling a gap in r²SCAN is usually too narrow, so it needn't be nearer the real one than the gap without."], "caution": "Some of these results are doubtful; see the notes after them.", "values": {"formation_energy_eV_per_atom": -2.27, "energy_above_hull_meV_per_atom": 38, "cohesive_energy_eV_per_atom": 4.09, "band_gap_eV": 5.45, "gap_is_direct": false, "least_direct_gap_eV": 5.5, "density_g_per_cm3": 4.56, "volume_Å3_per_atom": 13.65, "magnetic_order": "none", "formation_energy_with_spin_orbit_eV_per_atom": -2.263, "band_gap_with_spin_orbit_eV": 5.26, "least_direct_gap_with_spin_orbit_eV": 5.3, "dimensions_of_bonding": 3, "is_polar": true, "nearest_neighbours_Å": {"H–O": 0.98, "Te–F": 1.97, "Ba–F": 2.58}, "neighbours": {"Ba": "7 F at 2.58 to 2.89 Å and 2 O at 2.84 Å", "H": "1 O at 0.98 Å, facing 1 O at 1.84 Å (O–H···O 146°)", "Te": "4 F (1 at 1.97, 2 at 2.14 and 1 at 2.52 Å) and 2 O at 1.99 Å", "O": "1 H at 0.98 Å, 1 Te at 1.99 Å and 1 Ba at 2.84 Å", "F1": "1 Te at 1.97 Å and 1 Ba at 2.71 Å", "F2": "1 Te at 2.52 Å and 2 Ba at 2.58 and 2.66 Å", "F3": "1 Te at 2.14 Å and 2 Ba at 2.82 and 2.89 Å"}, "lowest_mixture_of_other_formulas": [{"formula": "H2O", "space_group": "Cmc2_1", "share_of_atoms": 0.3, "formation_energy_eV_per_atom": -1.045, "structure_is_from": "the Materials Project"}, {"formula": "BaTeF6", "space_group": "Fdd2", "share_of_atoms": 0.267, "formation_energy_eV_per_atom": -3.021, "structure_is_from": "the Materials Project"}, {"formula": "Te2O3F2", "space_group": "P-1", "share_of_atoms": 0.233, "formation_energy_eV_per_atom": -1.51, "structure_is_from": "the Materials Project"}, {"formula": "BaF2", "space_group": "Fm-3m", "share_of_atoms": 0.2, "formation_energy_eV_per_atom": -4.183, "structure_is_from": "the Materials Project"}], "energy_above_that_mixture_meV_per_atom": 38}, "measured": ["Measured: optical gap 5.9 eV."], "structure": {"cell": {"a": 8.236, "b": 7.057, "c": 4.697}, "sites": [["Ba", "2a", 0, -0.1439, 0], ["H", "4b", 0.2075, 0.4564, -0.0607], ["Te", "2a", 0, 0.3604, 0.3103], ["O", "4b", 0.1695, 0.5139, 0.1167], ["F", "2a", 0, 0.2376, -0.0657], ["F", "2a", 0, 0.6922, 0.5092], ["F", "4b", 0.1699, 0.1314, 0.3455]], "relaxed_in": "r²SCAN", "before_relaxation": {"source": "a calculated one from the Open Quantum Materials Database", "space_group": "Pmn2_1", "cell": {"a": 7.437, "b": 7.758, "c": 4.31}, "sites": [["Ba", "2a", 0, 0.009, 0], ["H", "4b", 0.1388, 0.6324, 0.1063], ["Te", "2a", 0, 0.4511, 0.5011], ["O", "4b", 0.1872, 0.5938, 0.3102], ["F", "2a", 0, 0.3368, 0.0869], ["F", "2a", 0, 0.6671, 0.8108], ["F", "4b", 0.1818, 0.1284, 0.505]]}}, "notes_on_the_results": {"notes": ["The crystal's relaxation moved far from the starting structure.", "Through its 2 O and 7 F, Ba shares faces with 2 Te, and corners with 6 Ba and 3 Te. Through its 2 O and 4 F, Te shares faces with 2 Ba, and corners with 3 Ba.", "The formation energy is relative to bcc Ba, H₂ molecules, trigonal Te, O₂ molecules and F₂ molecules.", "No moments survive from a start with parallel spins.", "The band gap is indirect, from a point near k = (0.42, 0.47, 0.07) to the zone-boundary point k = (0.5, 0, 0.5). The least direct gap lies at the zone-boundary point k = (0.5, 0, 0.5). Here k is in the reciprocal axes of the conventional cell."]}, "run_times": {"relaxation_and_ground_state": ["r²SCAN single point, 3 runs (20 atoms): from 12 s (24 k-points) to 32 s (144 k-points) on 4 vCPUs (AMD EPYC), summing to 70 s.", "r²SCAN relaxation, 2 runs (20 atoms): 10 s (54 k-points, 2 steps) and 36 s (45 k-points, 20 steps) on 16 vCPUs (AMD EPYC).", "r²SCAN single point with band energies, 2 runs (20 atoms, 54 k-points): 14 s (bands at 46 k-points) and 17 s (bands at 71 k-points) on 16 vCPUs (AMD EPYC).", "r²SCAN single point with band energies, 2 runs (20 atoms, 54 k-points): 19 s (bands at 5 k-points) and 20 s (bands at 6 k-points) on 4 vCPUs (AMD EPYC).", "r²SCAN+SOC single point with band energies, 2 runs (20 atoms, 24 k-points): 21 s (with a search for the band edges over many further k-points) and 22 s (bands at 15 k-points) on 16 vCPUs (AMD EPYC).", "Together these used 39 vCPU-minutes."]}}